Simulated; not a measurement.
{"conductor": "NiSi2 (fluorite)", "space_group": "Fm-3m (225)", "shape": "a free-standing wire along [110]", "atoms_in_the_bare_cut's_repeat": "Ni14Si27", "nominal_diameter_nm_at_r²SCAN's_lattice": 1.34, "series": ["The wires of NiSi2 (fluorite) along [110]", "Conductors' bare wires of about 1.25 nm in diameter"], "about": "The ballistic conductance counts the channels that are open along the current, with the atoms at rest. It's the most that this perfect periodic structure could pass, with ideal contacts, and isn't a resistivity: a real line conducts far less once it's longer than a mean free path, and roughness can scatter its surface's states most.", "method": "Plane-wave PAW DFT in VASP, in r²SCAN, PBEsol and RPBE, at 450 eV, with the datasets Si and Ni, about 11 Å of vacuum and no dipole correction. The structure is r²SCAN's, and in PBEsol and RPBE it's scaled evenly to that method's own bulk volume, without being relaxed again. The self-consistent run, which gives the work function, has a Gaussian smearing of 0.06 eV, and k-points that span 60 Å or more. In its fixed potential we took the bands and their slopes at 47 k-points in r²SCAN, on a mesh that is 3 times as fine near the Fermi level. Our own script then continued each level linearly across its cell of that mesh, found the chemical potential at 300 K, and averaged the number of open channels over the electrons' energies. The bulk's values are calculated likewise, along the same direction. The nominal diameter and cross-section are those of a cylinder that holds the conductor's atoms at the bulk's mean volume for an atom. The excess energy is at 0 K, over as much of the bulk crystal as its atoms make, with the rest as Ni metal. That is a lower bound, as the conductor may form a richer compound before it can stand beside that element. 1 fΩ m² is 10⁻¹⁵ Ω m², and one quantum is 77.5 µS.", "structure_found_by": "Of the round cuts of about this diameter through the crystal, we took the one that breaks the fewest bonds for its girth and keeps near the formula, by a count of bonds and not by DFT. It keeps r²SCAN's bulk lattice along its axis, in the shortest repeat. PBEsol relaxed all its atoms, both as cut and from a shaken start with no symmetry. The shaken one ended no lower, to within 11 meV, so r²SCAN then relaxed the other. Longer repeats and other packings weren't searched, so it needn't be the lowest form, and a real wire might reconstruct or break up. r²SCAN's relaxation has 0.1 eV of smearing, and k-points that span 40 Å or more. With those it also tried a start with parallel moments and one with mixed signs. No moment of 0.1 μB stayed that lowers the cell by 3 meV, so the final runs start with no spin.", "tests": "Our sums gave free electrons' exact conductance within 1% in one, two and three dimensions, but they can miscount at a node or a small gap, usually upwards, unless the mesh there is very fine. Several metals' bulk conductances are within about 1% of those that a second code, our DFT code, gave by another method, and CoSi's and CuAl2's within 3%. A finer mesh moved most tested bulks' by at most about 1%. In six wires, of Cu, Ru, Mo, NiAl, CoSi and NbAs, a cutoff of 600 eV, 5 Å more vacuum or denser k-points in the self-consistent run moved r²SCAN's conductance by at most 1.3%, its excess energy by 0.2% and its work function by 0.09 eV (2%). Two other settings matter more. ", "lab_check": "The conductance hasn't been checked against measurements. The work functions missed our check, on 24 clean faces of ten elements, in films of 1.5 nm or more, against Derry, Kern and Worth's recommended values (as arXiv:1902.07811 quotes them). On average r²SCAN's were 0.28 eV (5.9%) off, PBEsol's 0.20 eV (4.2%) and RPBE's 0.41 eV (8.7%), mostly too low, where our mark was 5%. Their changes between faces were 38 to 43% off, against a mark of 35%, though about 89% had the right sign.", "results": {"r²SCAN": {"ballistic_conductance_along": {"[110]": {"in_quanta_of_2e2_over_h": 7.95, "per_area_of_the_cross_section_per_fOhm_m2": 0.44, "the_bulk's_per_fOhm_m2": 0.551, "over_the_bulk's": 0.798, "quanta_with_the_chemical_potential_shifted_by_eV": {"-0.2": 7.74, "-0.1": 7.11, "+0.1": 9.56, "+0.2": 9.96}, "conductivity_over_the_bulk's_if_all_states_had_one_lifetime": 0.767}}, "density_of_states_at_the_chemical_potential_per_eV_and_atom_of_the_conductor": 0.207, "the_bulk's_density_of_states": 0.272, "work_function_eV": 4.71, "excess_energy_eV_per_atom": 0.358, "excess_energy_per_nominal_surface_J_m2": 1.47}, "PBEsol": {"lengths_scaled_by": 1.0016, "ballistic_conductance_along": {"[110]": {"in_quanta_of_2e2_over_h": 7.87, "per_area_of_the_cross_section_per_fOhm_m2": 0.434, "the_bulk's_per_fOhm_m2": 0.584, "over_the_bulk's": 0.744, "quanta_with_the_chemical_potential_shifted_by_eV": {"-0.2": 8.73, "-0.1": 7.45, "+0.1": 9.57, "+0.2": 10.2}, "conductivity_over_the_bulk's_if_all_states_had_one_lifetime": 0.745}}, "density_of_states_at_the_chemical_potential_per_eV_and_atom_of_the_conductor": 0.212, "the_bulk's_density_of_states": 0.29, "work_function_eV": 4.67, "excess_energy_eV_per_atom": 0.376, "excess_energy_per_nominal_surface_J_m2": 1.54}, "RPBE": {"lengths_scaled_by": 1.0172, "ballistic_conductance_along": {"[110]": {"in_quanta_of_2e2_over_h": 7.6, "per_area_of_the_cross_section_per_fOhm_m2": 0.406, "the_bulk's_per_fOhm_m2": 0.595, "over_the_bulk's": 0.683, "quanta_with_the_chemical_potential_shifted_by_eV": {"-0.2": 8.84, "-0.1": 7.28, "+0.1": 9.18, "+0.2": 10.5}, "conductivity_over_the_bulk's_if_all_states_had_one_lifetime": 0.7}}, "density_of_states_at_the_chemical_potential_per_eV_and_atom_of_the_conductor": 0.191, "the_bulk's_density_of_states": 0.3, "work_function_eV": 4.53, "excess_energy_eV_per_atom": 0.281, "excess_energy_per_nominal_surface_J_m2": 1.12}}, "agreement_on_the_conductance_per_area": {"[110]": {"range_across_methods_as_percent_of_their_mean": 8, "it_is": "below the bulk's in every method"}}, "inside_the_wire": {"about": "In r²SCAN. The shares of the conductance along [110] weigh each state by its projections on the atoms' spheres, which favour d orbitals.", "a_bond_joins_atoms_of_the_ideal_cut_within_A": 2.8, "percent_of_the_bulk's_bonds_lost": 17, "mean_change_in_a_bond's_length_percent": -1.2, "widest_distance_across_between_nuclei_A": 12.3, "percent_of_atoms_that_lost_a_bond": 59, "percent_of_the_conductance_on_those": 77}, "structure_in_r²SCAN": {"repeat_A": [[3.8064, 0.0, 0.0]], "currents'_directions": {"[110]": [1.0, 0.0, 0.0]}, "atoms_A": [["Si", 0.0, 6.673, 10.868], ["Si", 0.0, 4.551, 9.366], ["Ni", 0.0, 4.493, 11.711], ["Ni", 0.0, 6.743, 8.531], ["Si", 1.903, 5.593, 12.474], ["Si", 1.903, 7.827, 9.315], ["Ni", 1.903, 7.774, 11.647], ["Si", 1.903, 3.404, 10.911], ["Si", 1.903, 5.626, 7.77], ["Ni", 1.903, 3.5, 8.622], ["Si", 0.0, 8.876, 12.427], ["Si", 0.0, 4.468, 14.066], ["Si", 0.0, 8.954, 7.724], ["Si", 1.903, 7.723, 14.015], ["Si", 1.903, 9.99, 10.81], ["Si", 0.0, 2.266, 12.474], ["Si", 0.0, 6.716, 6.178], ["Ni", 1.903, 5.554, 14.77], ["Ni", 1.903, 9.98, 8.516], ["Si", 0.0, 2.333, 7.798], ["Si", 1.903, 3.387, 6.241], ["Si", 1.903, 1.218, 9.312], ["Ni", 1.903, 1.253, 11.66], ["Ni", 1.903, 5.611, 5.493], ["Si", 0.0, 6.686, 15.465], ["Si", 0.0, 11.012, 9.349], ["Ni", 0.0, 8.826, 14.696], ["Ni", 0.0, 11.0, 11.623], ["Ni", 0.0, 2.304, 14.736], ["Ni", 0.0, 8.861, 5.459], ["Si", 1.903, 3.369, 15.438], ["Si", 1.903, 9.879, 6.231], ["Si", 0.0, 0.231, 10.855], ["Si", 0.0, 4.512, 4.797], ["Si", 1.903, 1.288, 13.951], ["Si", 1.903, 7.783, 4.763], ["Ni", 0.0, 0.296, 8.631], ["Ni", 0.0, 2.435, 5.599], ["Si", 0.0, 11.053, 13.966], ["Si", 1.903, 9.988, 15.31], ["Si", 1.903, 11.966, 12.514]]}, "run_times": ["r²SCAN relaxation of a bulk crystal, in VASP, 4 runs (1 to 3 atoms): 15 to 55 s each on 16 vCPUs (AMD EPYC, Intel Xeon).", "r²SCAN bands of a bulk crystal, in VASP (3 atoms): 272 s on 32 vCPUs (AMD EPYC).", "PBEsol relaxation of a bulk crystal, in VASP, 4 runs (1 to 3 atoms): 10 to 131 s each on 16 vCPUs (AMD EPYC, Intel Xeon).", "PBEsol bands of a bulk crystal, in VASP (3 atoms): 109 s on 32 vCPUs (AMD EPYC).", "RPBE relaxation of a bulk crystal, in VASP, 4 runs (1 to 3 atoms): 12 to 18 s each on 16 vCPUs (AMD EPYC, Intel Xeon).", "RPBE bands of a bulk crystal, in VASP (3 atoms): 127 s on 32 vCPUs (AMD EPYC).", "PBEsol relaxation of a wire, in VASP, 2 runs (41 atoms): 702 to 889 s each on 32 vCPUs (AMD EPYC).", "r²SCAN relaxation of a wire, in VASP (41 atoms): 897 s on 32 vCPUs (AMD EPYC).", "r²SCAN single point of a wire, in VASP, 2 runs (41 atoms): 941 to 1,305 s each on 32 vCPUs (AMD EPYC).", "r²SCAN bands of a wire, in VASP (41 atoms): 3,465 s on 32 vCPUs (AMD EPYC).", "r²SCAN single point of a bulk crystal, in VASP, 2 runs (1 to 3 atoms): 51 to 157 s each on 16 vCPUs (AMD EPYC, Intel Xeon).", "PBEsol bands of a wire, in VASP (41 atoms): 1,879 s on 32 vCPUs (Intel Xeon).", "PBEsol single point of a bulk crystal, in VASP, 2 runs (1 to 3 atoms): 25 to 83 s each on 16 vCPUs (AMD EPYC).", "RPBE bands of a wire, in VASP (41 atoms): 2,508 s on 32 vCPUs (AMD EPYC).", "RPBE single point of a bulk crystal, in VASP, 2 runs (1 to 3 atoms): 23 to 55 s each on 16 vCPUs (AMD EPYC, Intel Xeon)."]}